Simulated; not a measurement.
{"formula": "YGaF6", "space_group": "Fm-3m", "property": "infrared spectrum", "method": {"name": "r²SCAN, from the harmonic vibrations at Γ and the Born charges", "program": "dft", "known_error": "In our tests of r²SCAN on 200 measured infrared and Raman lines of 41 crystals, half of the frequencies were within 1.6% and nine in ten within 7%, soft ones worst, but no intensity was compared with a measurement."}, "notes": ["By symmetry, the optical modes are A1g + Eg + T2g, seen in Raman spectra alone; 3T1u, seen in infrared spectra alone; and T1g + T2u, seen in neither.", "Only a few kinds of bond are examined in naming a mode's motion, so it may also stretch others.", "The lines are at their harmonic, transverse frequencies, and a negative one is imaginary. Stability away from Γ wasn't calculated. Intensities are areas, averaged over directions and for a mole of the formula as it's written. A relative one has the largest as 100, and is null where symmetry forbids the line. Only the main shares of the kinetic energy are given.", "The remaining notes are on the crystal's structure and ground state.", "The gap of a halide in r²SCAN is typically 25 to 35% too narrow, by our tests."], "caution": "Some of these results are doubtful; see the notes after them.", "structure": {"cell": {"a": 8.111}, "sites": [["Y", "4a", 0, 0, 0], ["Ga", "4b", 0.5, 0.5, 0.5], ["F", "24e", 0.2675, 0, 0]], "relaxed_in": "r²SCAN", "starting_structure": "a calculated one from the Alexandria database"}, "values": {"infrared_active_lines": 3, "strongest_line_cm-1": null, "as_calculated_for_the_unstable_structure": {"strongest_line_cm-1": 522, "its_intensity_km_per_mol": 1702, "total_intensity_km_per_mol": 2562, "highest_polar_longitudinal_frequency_cm-1": 634, "lines": [{"frequency_cm-1": -31, "symmetry": "T1g", "relative_intensity": null, "raman_active": false, "kinetic_energy": "F 100%", "motion": "turns GaF₆ groups"}, {"frequency_cm-1": 154, "symmetry": "T2u", "relative_intensity": null, "raman_active": false, "kinetic_energy": "F 100%", "motion": "bends GaF₆ groups"}, {"frequency_cm-1": 191, "symmetry": "T1u", "relative_intensity": 48, "raman_active": false, "kinetic_energy": "F 62%, Y 36%"}, {"frequency_cm-1": 259, "symmetry": "T2g", "relative_intensity": null, "raman_active": true, "kinetic_energy": "F 100%", "motion": "bends GaF₆ groups"}, {"frequency_cm-1": 305, "symmetry": "T1u", "relative_intensity": 2, "raman_active": false, "kinetic_energy": "Ga 63%, Y 29%"}, {"frequency_cm-1": 456, "symmetry": "Eg", "relative_intensity": null, "raman_active": true, "kinetic_energy": "F 100%", "motion": "stretches Ga–F antisymmetrically"}, {"frequency_cm-1": 522, "symmetry": "T1u", "relative_intensity": 100, "raman_active": false, "kinetic_energy": "F 88%", "motion": "stretches Ga–F antisymmetrically"}, {"frequency_cm-1": 653, "symmetry": "A1g", "relative_intensity": null, "raman_active": true, "kinetic_energy": "F 100%", "motion": "stretches Ga–F symmetrically"}]}}, "ground_state": {"method": "r²SCAN", "program": "dft", "energy_above_hull_meV_per_atom": 43, "magnetic_order": "none"}, "notes_on_the_results": {"notes": ["No line or strength counts as a value, since the structure is unstable.", "The Born charges, as means over directions and each element's atoms, are 3.68 for Y, 3.29 for Ga and −1.16 for F. A line's dipole needn't follow from the mean Born charges, since their principal values run from −2.11 to −0.68 for F. A flat surface's strongest phonon polariton, at which the permittivity is −1, lies at 595 cm⁻¹.", "An imaginary frequency means that in r²SCAN the crystal would distort along that vibration. Moving the atoms along the vibration at 31i cm⁻¹ would lower the space group to I4/m, R-3 or C2/m, or further, depending on how its components are combined."]}, "run_times": {"this_property": ["r²SCAN DFPT Γ-point phonons, permittivity and Born charges with their ground state (8 atoms, 4×4×4 k-mesh, further k-points of its own for the field's response): 34 s on 4 vCPUs (Intel Xeon)."]}}